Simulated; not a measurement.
{"formula": "YN", "space_group": "Fm-3m", "property": "the gap and the moments in a hybrid functional", "method": {"name": "a hybrid functional, starting from the crystal as relaxed in r²SCAN", "program": "dft", "settings": {"hybrid": "r2SCAN0"}, "run_in": "r²SCAN0", "as_run": ["The DFT code calculated the crystal as relaxed in r²SCAN, with no atom moved, in r²SCAN0, which has 25% exact exchange at every range, with the rest of exchange and correlation from r²SCAN."], "in_general": "Bands and any moments are made self-consistent in the hybrid from the ground state's magnetic order, with atoms held and without spin–orbit coupling. The less a crystal screens, the more exact exchange it needs. In our tests against 125 nonmagnetic solids' measured gaps, HSE06 was mostly nearer where PBE0 gave under 5 eV, which averaged 0.5 too wide. PBE0 was nearer above. Beyond 6.5 eV both fell short. The DFT code gives the levels and the moments, and our own scripts find the band edges among them."}, "notes": ["The DFT code calculated the crystal as relaxed in r²SCAN, with no atom moved, in r²SCAN0, which has 25% exact exchange at every range, with the rest of exchange and correlation from r²SCAN."], "structure": {"cell": {"a": 4.896}, "sites": [["Y", "4a", 0, 0, 0], ["N", "4b", 0.5, 0.5, 0.5]], "relaxed_in": "r²SCAN", "starting_structure": "a measured one from the Crystallography Open Database"}, "values": {"band_gap_by_r²SCAN0_in_eV": 2.04}, "notes_on_the_results": {"notes": ["Band gap (r²SCAN0): 2.04 eV, indirect, from Γ to X. The least direct gap is 2.51 eV, at X. r²SCAN's own gap is 0.58 eV, and its least direct gap is 0.98 eV."]}, "run_times": {"this_calculation": ["r²SCAN0 single point (2 atoms, 8×8×8 k-mesh): 3 s on 16 vCPUs (AMD EPYC)."]}}